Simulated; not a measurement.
{"formula": "LiF", "space_group": "Fm-3m", "property": "the formation energy and the cohesive energy", "method": {"name": "the RPA on formation and cohesion, starting from the crystal as relaxed in r²SCAN", "program": "VASP 6.6.1", "as_run": ["VASP calculated the energy by the RPA, with exact exchange, on r²SCAN's orbitals, for the structure that r²SCAN relaxed, and moved no atom."], "by_quantity": ["formation energy, cohesive energy: RPA"], "in_general": "Exact exchange plus correlation in the random-phase approximation (RPA), on r²SCAN's orbitals, for the relaxed crystal, its elements and most free atoms, without vibrations. It takes metals and magnets. In our tests it missed 41 measured formation enthalpies by 0.05 eV per atom on average, and r²SCAN by 0.07. Twelve light insulators' cohesive energies were 0.1 to 0.4 eV per atom below the measurements in Goldzak et al. (2022). VASP gives the exchange and correlation energies. In a second check, our DFT code repeats them for the crystal and most elements, but no free atom. Our own scripts combine and extrapolate runs with several cutoffs, k-meshes, boxes and frozen cores.", "caveats": ["In our tests the RPA bound most nonmagnetic oxides and fluorides too weakly, usually by under 0.1 eV per atom, and at worst by about 0.2.", "The error is judged from the changes with the k-mesh and from tests against a second program. The cohesive energy's error also has an allowance for the free atoms, which is largest, and partly a guess, for an open d shell. Both errors leave out the RPA's own error.", "The RPA's orbitals, r²SCAN's and not PBEsol's, were chosen here partly because they matched measured energies and volumes slightly better, in tests that may have included this crystal."]}, "notes": ["VASP calculated the energy by the RPA, with exact exchange, on r²SCAN's orbitals, for the structure that r²SCAN relaxed, and moved no atom.", "The error is judged from the changes with the k-mesh and from tests against a second program. The cohesive energy's error also has an allowance for the free atoms, which is largest, and partly a guess, for an open d shell. Both errors leave out the RPA's own error. Between two forms of one formula the elements cancel, which usually leaves an error of 0.01 to 0.025 eV per atom. The calculations went as far as 125 k-points for LiF."], "structure": {"cell": {"a": 3.99}, "sites": [["Li", "4a", 0, 0, 0], ["F", "4b", 0.5, 0.5, 0.5]], "relaxed_in": "r²SCAN", "starting_structure": "a measured one from the Crystallography Open Database"}, "values": {"formation_energy_by_the_RPA_in_eV_per_atom": -3.16, "cohesive_energy_by_the_RPA_in_eV_per_atom": 4.24}, "notes_on_the_results": {"notes": ["Formation energy by the RPA: −3.16 ± 0.03 eV per atom, from bcc Li (space group Im-3m) and F₂ molecules, whose energies were found beforehand. Solid Li is as r²SCAN+rVV10 relaxed it.", "r²SCAN itself gives a formation energy of −3.171 eV per atom. In our tests the RPA bound most nonmagnetic oxides and fluorides too weakly, usually by under 0.1 eV per atom, and at worst by about 0.2.", "Cohesive energy by the RPA: 4.24 ± 0.05 eV per atom, from free atoms, without zero-point motion. For comparison, it gives 1.43 for bcc Li and 0.72 for F₂ molecules, in eV per atom.", "r²SCAN itself gives a cohesive energy of 4.40 eV per atom. On the same structure as the RPA, exact exchange alone gives 3.3 eV per atom."], "on_the_method": {"uncertainty_of_the_calculation": {"formation energy": "0.03 eV per atom", "cohesive energy": "0.05 eV per atom"}}}, "run_times": {"this_calculation": ["Choice of k-meshes: 1 s on 4 vCPUs (AMD EPYC).", "VASP, r²SCAN ground state, 4 runs (2 atoms): from 7 s (4×4×4 k-mesh) to 12 s (12×12×12 k-mesh) on 16 vCPUs (AMD EPYC), summing to 37 s.", "VASP, RPA@r²SCAN total energy with its ground state (2 atoms, 4×4×4 k-mesh, 540 eV cutoff, all bands, 360 eV response cutoff): 23 s on 16 vCPUs (AMD EPYC).", "VASP, RPA@r²SCAN total energy at reduced cutoffs with its ground state, 2 runs (2 atoms, 400 eV cutoff, bands to 220 eV, 150 eV response cutoff): 13 s (4×4×4 k-mesh) and 19 s (5×5×5 k-mesh) on 16 vCPUs (AMD EPYC).", "Together these used 25 vCPU-minutes."]}}